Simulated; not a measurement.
{"formula": "PtCuSb4", "space_group": "P2_1/c", "property": "relaxed structure and formation energy", "method": {"name": "r²SCAN", "program": "dft", "known_error": "On compounds other than oxides and halides in our tests, it missed measured formation enthalpies by 0.06 eV per atom and volumes by 1.6% on average. Its competing phases and elements may have used any of our builds. Put on one zero, their energies agreed within 0.13 meV per atom in nine of ten, but about one magnetic run in fifty ended in another state."}, "notes": ["A learned potential took the relaxation's first steps, and DFT finished it. No distortion of lower symmetry was looked for, except any that an order of spins or orbitals brings, so the crystal may be unstable against one.", "The values with spin–orbit coupling rest on a further run, with no atom moved. All the others leave it out.", "The hull is built from a list of measured and predicted phases of these elements, in the same method. Most of those were relaxed by a learned potential and then loosely by DFT, which in a few left the potential's cell as it was.", "In our tests the cohesive energies of 22 transition metals missed by 0.4 eV per atom on average, and a compound carries its elements' errors in proportion.", "The states at the Fermi level are averaged over about 0.1 eV.", "A label such as Sb1 counts that element's sites, in the structure's order.", "The formation energy is relative to fcc Pt, fcc Cu and rhombohedral Sb.", "Our list of phases has no other structure of this formula, so none was compared."], "structure": {"cell": {"a": 6.469, "b": 6.501, "c": 6.495, "beta": 89.76}, "sites": [["Pt", "2a", 0, 0, 0], ["Cu", "2d", 0.5, 0, 0.5], ["Sb", "4e", 0.1278, 0.1249, 0.6257], ["Sb", "4e", 0.3744, 0.6302, 0.6268]], "relaxed_in": "r²SCAN", "before_relaxation": {"source": "a calculated one from the Alexandria database", "space_group": "P2_1/c", "cell": {"a": 6.497, "b": 6.548, "c": 6.545, "beta": 90.05}, "sites": [["Pt", "2a", 0, 0, 0], ["Cu", "2d", 0.5, 0, 0.5], ["Sb", "4e", 0.1283, 0.1265, 0.6275], ["Sb", "4e", 0.3749, 0.6322, 0.6275]]}}, "values": {"formation_energy_eV_per_atom": -0.191, "energy_above_hull_meV_per_atom": 74, "cohesive_energy_eV_per_atom": 3.48, "band_gap_eV": 0.0, "states_at_fermi_level_per_eV_per_atom": 0.44, "unenhanced_sommerfeld_coefficient_mJ_per_K2_per_mol_of_atoms": 1.03, "density_g_per_cm3": 9.07, "volume_Å3_per_atom": 22.76, "magnetic_order": "none", "formation_energy_with_spin_orbit_eV_per_atom": -0.184, "band_gap_with_spin_orbit_eV": 0.0, "states_at_fermi_level_with_spin_orbit_per_eV_per_atom": 0.45, "dimensions_of_bonding": 3, "is_polar": false, "nearest_neighbours_Å": {"Cu–Sb": 2.67, "Pt–Sb": 2.69}, "neighbours": {"Pt": "6 Sb (2 at 2.69 and 4 at 2.70 Å) [octahedron, angles 84 to 96°]", "Cu": "6 Sb (4 at 2.67 and 2 at 2.70 Å) [octahedron, angles 84 to 96°]", "Sb1": "1 Cu at 2.67 Å, 2 Pt at 2.69 and 2.70 Å and 1 Sb at 2.84 Å", "Sb2": "2 Cu at 2.67 and 2.70 Å, 1 Pt at 2.70 Å and 1 Sb at 2.86 Å"}, "lowest_mixture_of_other_formulas": [{"formula": "PtSb2", "space_group": "Pa-3", "share_of_atoms": 0.5, "formation_energy_eV_per_atom": -0.53, "structure_is_from": "the Materials Project"}, {"formula": "Sb", "share_of_atoms": 0.333}, {"formula": "Cu", "share_of_atoms": 0.167}], "energy_above_that_mixture_meV_per_atom": 74}, "notes_on_the_results": {"notes": ["No lower state came from starting with parallel spins."]}, "run_times": {"relaxation_and_ground_state": ["The learned potential PET-MAD, first guess at the structure, which DFT may not use (12 atoms): 14 s on 4 vCPUs (AMD EPYC).", "r²SCAN single point, 2 runs (12 atoms): 21 s (128 k-points, light settings) and 28 s (36 k-points, spin-polarised) on 4 vCPUs (Intel Xeon).", "r²SCAN single point, 3 runs (12 atoms): from 24 s to 29 s (both of those: 128 k-points, spin-polarised, light settings) on 16 vCPUs (Intel Xeon), summing to 81 s.", "r²SCAN relaxation, 2 runs (12 atoms): 27 s (128 k-points, 6 steps) and 54 s (320 k-points, 5 steps) on 16 vCPUs (Intel Xeon).", "r²SCAN single point with band energies (12 atoms, 180 k-points, bands at 236 k-points): 36 s on 16 vCPUs (Intel Xeon).", "r²SCAN single point with density of states (12 atoms, 90 k-points, 720-point k-mesh for the density of states): 22 s on 16 vCPUs (Intel Xeon).", "r²SCAN+SOC single point with density of states (12 atoms, 90 k-points, 720-point k-mesh for the density of states): 2.1 min on 16 vCPUs (Intel Xeon).", "Together these used 97 vCPU-minutes."]}}